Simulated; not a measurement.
{"property": "binding energies and charge levels of a defect pair", "host": "crystalline InGaZnO₄, with Ga and Zn ordered in rows", "formula": "InGaZnO4", "space_group": "P2/m", "defect": "Al on a site of Ga next to Sn on a site of Ga", "symbol": "Al_Ga–Sn_Ga", "method": "The defects' values and the gaps are calculated by DFT, and not measured. The main ones are the hybrid HSE06's, with PBE0's and r²SCAN's beside them where those were obtained. The program is the DFT code, a plane-wave PAW code, at 420 eV, with one mean-value k-point in each supercell. In every functional the cell is held at r²SCAN's lattice, and the host's sites and the distances between them are r²SCAN's. At each charge r²SCAN relaxed many starts in the small cell (sites, bonds made or broken, spins and random moves), and the best of those in the main cell. HSE06 then relaxed the best few at the charges that might be stable, with further starts where a carrier might settle on one atom. PBE0, whose gap is wider, relaxed HSE06's lowest states again. Charged cells have Kumagai and Oba's correction (Phys. Rev. B 89, 195205), by our own code, with the static permittivity. Band edges are the perfect crystal's in the same functional, a hybrid's from a coarse mesh plus r²SCAN's change to a fine one, and they aren't shifted to the measured gap. As a check of the size, r²SCAN's lowest structures were relaxed again in the large cell. There is no spin–orbit coupling, dispersion term or vibrational energy. Each run's spin is collinear and fixed. Open shells with no net spin were tried only on dangling bonds in a covalent crystal, or where some moments had turned over by themselves. Holes on separate anions were mostly tried only with parallel spins, so their net spin is undecided.", "known_error": "Against 60 measured levels of pairs, most of them in Si and none a deep one in an oxide, this method's HSE06 missed by 0.09 eV on average and by at most 0.42, so close levels or spins may be in the wrong order, and 14 of the 60 came out metastable or at or beyond a band's edge. Against 18 measured binding energies HSE06 missed by 0.21 eV on average and by at most 0.74, nearly always binding too strongly. Other functionals' values weren't checked against measurements. Levels in wide-gap oxides and nitrides are probably less sure, since they move with the share of exact exchange. The large cell moved about 95% of r²SCAN's levels and bindings by 0.09 eV or less, though it tends to move a layered host's further. Searching 61 defects again, with three times the random moves, found a lower state in HSE06 for 5 of them, by 0.2 to 0.5 eV, and at 7 of 183 stable charges.", "definitions": "The two parts are nearest neighbours of their kinds of site, and an interstitial lies beside its partner or on an atom beside it. A binding energy is the separate parts' energy less the pair's, so it's positive where they attract. At a fixed charge the parts share it in the cheapest way that their counted states allow, which may leave a hole (h⁺) or an electron (e⁻) to the crystal. At a given Fermi level each has its own stable charge, and electrons come and go at that level. A neutral defect is the lowest of its neutral state and its charged ones with their carriers given to the crystal, at the band's edge or self-trapped. Each charge has the lowest sites, shape and spin that were found for it, so a level may join states on unlike sites. Levels are thermodynamic. Stable charges, structures and unlabelled values are HSE06's. A level at or just beyond an edge is of a localised state, and may lie inside the real gap, above all where HSE06's is too narrow. Another functional's values are for the same charges, from its own valence band, and may lie outside its own gap. They're left out where no such state was obtained in it, or its lowest isn't counted. A state isn't counted if a carrier has over 30% of its weight spread on the far half of the atoms, so shallow, hydrogen-like levels are missing, and such a donor or acceptor shows as charged across the gap. Nor is one in which the host breaks down at an extreme charge, by joining its anions with more holes than the parts bring or by further atoms leaving their sites, though most that have a milder charge's shape do count, as do most pairs with v_O at +2. Such states weren't searched in full. A state's energy is its cell's less the perfect cell's, with its electrons exchanged at the valence band's top and no reservoir for its atoms. Its nearest atoms are in Å from its middle. An atom's moment is the spin in its share of the cell, which can be a neighbour's dangling bond's. A small v is a vacancy.", "notes_with_values_in_HSE06_unless_they_name_another_method": [], "band_gap_eV": {"HSE06": 2.98, "PBE0": 3.68, "r2SCAN": 1.78}, "binding_energies": {"at_fixed_charge": [{"reaction": "Al_Ga(0) + Sn_Ga(+1) → Al_Ga–Sn_Ga(+1)", "binding_eV": {"HSE06": 0.02, "PBE0": 0.02, "r2SCAN": 0.02, "r2SCAN_in_the_large_cell": 0.02}}], "by_fermi_level_in_HSE06": [{"fermi_level": "the valence band's top", "reaction": "Al_Ga(0) + Sn_Ga(+1) → Al_Ga–Sn_Ga(+1)", "binding_eV": {"HSE06": 0.02}}, {"fermi_level": "mid-gap", "reaction": "Al_Ga(0) + Sn_Ga(+1) → Al_Ga–Sn_Ga(+1)", "binding_eV": {"HSE06": 0.02}}, {"fermi_level": "the conduction band's bottom", "reaction": "Al_Ga(0) + Sn_Ga(+1) → Al_Ga–Sn_Ga(+1)", "binding_eV": {"HSE06": 0.02}}], "between_neutral_defects_in_HSE06": {"binding_eV": {"HSE06": 0.02}, "with_their_carriers_in_the_crystal": ["Al_Ga–Sn_Ga(+1)", "Sn_Ga(+1)"]}, "further_apart_in_r2SCAN": {"charge": 1, "about": "Some pairings beyond nearest neighbours, on the nearest pair's kinds of site, each relaxed once at its spin, with no search. A negative energy means that it's bound more strongly.", "pairings": [{"sites_apart_Å": 4.51, "energy_above_the_nearest_pair_eV": {"r2SCAN": 0.02}}, {"sites_apart_Å": 4.61, "energy_above_the_nearest_pair_eV": {"r2SCAN": 0.03}}]}}, "stable_charges_in_HSE06": [1], "charge_transition_levels": [], "parts_alone": {"Al_Ga": {"stable_charges_in_HSE06": [0], "charge_transition_levels": []}, "Sn_Ga": {"stable_charges_in_HSE06": [1], "charge_transition_levels": []}}, "states": [{"method": "HSE06", "charge": 1, "stable_for_fermi_levels_eV": [0.0, 2.98], "net_spin_μB": 0, "structure": "One Al lies on a 5-fold site of Ga, with 5 O at 1.80 to 2.11 Å. One Sn lies on a 5-fold site of Ga, with 5 O at 1.96 to 2.12 Å. Those two atoms are 3.33 Å apart.", "energy_eV": {"HSE06": 996.818}, "of_which_Kumagai_Oba_correction_eV": 0.176, "nearest_atoms": ["Al 0.83 -1.44 0.01", "Sn -0.83 1.44 -0.01", "O 2.34 -0.50 -0.25", "O 0.86 -3.24 -0.16", "O -0.76 -0.54 -0.17", "O 0.79 -1.40 1.90", "O 0.84 2.43 -0.28", "O -2.53 2.46 -0.20", "O -0.86 1.45 1.99", "O 0.82 -1.39 -2.09", "O -0.81 1.46 -2.13"], "next_state_found": {"method": "HSE06", "higher_by_eV": {"HSE06": 0.05}, "net_spin_μB": 0, "structure": "One Al lies on a 5-fold site of Ga, with 5 O at 1.81 to 2.20 Å. One Sn lies on a 5-fold site of Ga, with 5 O at 1.96 to 2.13 Å. Those two atoms are 3.14 Å apart."}}], "search": {"charges_tried": [-1, 0, 1], "r2SCAN_relaxations_in_the_small_cell": 153, "r2SCAN_relaxations_in_the_main_cell": 7, "HSE06_relaxations": 2}, "host_crystal": {"lattice": "relaxed in r²SCAN", "primitive_cell_Å": ["6.6339 0.0247 0.0277", "-1.6478 2.8541 0.0000", "1.6985 0.9806 8.6079"], "atoms_Å": ["Ga 1.6543 2.8578 0.0470", "In 1.6927 2.8800 5.5759", "Ga 0.0327 1.9216 2.4968", "O 1.6350 2.8467 2.2002", "O 0.0520 1.9327 0.3436", "O 6.6606 1.9428 4.4664", "O 5.0066 0.9878 6.7130", "Zn 1.6929 0.9774 8.5639", "In 5.0097 2.8923 5.5897", "Zn 3.3403 1.9285 2.5878", "O 5.0529 2.9173 2.3209", "O 3.2680 1.8868 0.2505", "O 3.3670 1.9440 4.5695", "O 1.6662 0.9620 6.5822"], "static_permittivity_in_r2SCAN_xx_yy_zz": [9.2, 9.1, 17.2], "supercells": {"small": {"atoms": 84, "nearest_image_Å": 9.9}, "main": {"atoms": 168, "nearest_image_Å": 13.2, "matrix": [[-2, -3, 1], [0, 3, -1], [-1, -3, -1]], "k_point": [0.147, 0.187, -0.292]}, "large": {"atoms": 336, "nearest_image_Å": 17.3}}}, "run_times": ["search of many r²SCAN relaxations, four at a time, in the small cell, 6 runs (84 atoms): 933 to 1,328 s each on 16 vCPUs (AMD EPYC).", "r²SCAN relaxation, in the main cell, 10 runs: 72 to 164 s each on 8 vCPUs (AMD EPYC).", "HSE06 band edges, in the primitive cell (14 atoms): 20 s on 32 vCPUs (AMD EPYC).", "r²SCAN band edges, in the primitive cell, 2 runs (14 atoms): 8 to 75 s each on 32 vCPUs (AMD EPYC).", "HSE06 relaxation, in the main cell, 3 runs: 7 s each on one H100.", "r²SCAN relaxation, in the large cell: 64 s on 32 vCPUs (AMD EPYC).", "r²SCAN relaxation, in the large cell: 8 s on one H100.", "PBE0 relaxation, in the main cell, 2 runs: 6 to 7 s each on one H100.", "PBE0 band edges, in the primitive cell (14 atoms): 19 s on 32 vCPUs (AMD EPYC)."]}